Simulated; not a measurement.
{"formula": "K2MnCr2S6", "space_group": "C2/m", "property": "effective masses", "method": {"name": "r²SCAN without spin–orbit coupling or phonons, as the bare bands' conductivity masses, averaged over each edge's carriers at 300 K", "program": "The DFT code and BoltzTraP2 26.3.1", "known_error": "We have no test on magnets or on bands as narrow as its holes', whose masses depend strongly on the functional, and whose real carriers often hop as small polarons."}, "notes": ["A carrier's mass is the harmonic mean over directions.", "The distance to the next band is the least at one k-point, among the states within 0.1 eV of the edge.", "A density-of-states mass is that of one band with both spins which would hold as many carriers.", "The moments are held in their order, which a real crystal may have lost at 300 K. Another order, even of nearly the same energy, can halve or double a heavy mass.", "Coordinates of k are in the reciprocal axes of the conventional cell.", "The remaining notes are on the crystal's structure and ground state.", "r²SCAN can choose the wrong magnetic order, or give one to a crystal that really has none."], "caution": "The crystal's structure or ground state is in some doubt; see the notes after the results.", "structure": {"cell": {"a": 6.114, "b": 10.579, "c": 7.625, "beta": 105.77}, "sites": [["K", "4g", 0, 0.1681, 0], ["Mn", "2c", 0, 0, 0.5], ["Cr", "4h", 0, 0.3327, 0.5], ["S", "4i", 0.27, 0, 0.3255], ["S", "8j", 0.2239, 0.1632, 0.6745]], "relaxed_in": "r²SCAN", "starting_structure": "a calculated one from the Alexandria database"}, "values": {"electron_mass_mₑ": 2.5, "electron_masses_by_direction_mₑ": {"along b": 2.2, "at 17° from the normal to the bc plane": 2.2, "at 17° from c": 3.6}, "electron_density_of_states_mass_mₑ": 3.2, "effective_density_of_conduction_states_at_300_K_per_cm3": 1.4e+20, "conduction_bottom_at": "near k = (0.25, 0.65, 0.19)", "distance_to_the_next_conduction_band_of_its_spin_eV": 0.07, "distance_to_the_conduction_bottom_of_the_other_spin_eV": 0.43, "hole_mass_mₑ": 5.0, "hole_masses_by_direction_mₑ": {"along a": 3.4, "along b": 3.5, "normal to the ab plane": 46}, "hole_density_of_states_mass_mₑ": 6.7, "effective_density_of_valence_states_at_300_K_per_cm3": 4.3e+20, "valence_top_at": "Γ", "distance_to_the_next_valence_band_of_its_spin_eV": 0.0, "distance_to_the_valence_top_of_the_other_spin_eV": 0.11}, "ground_state": {"method": "r²SCAN", "program": "dft", "energy_above_hull_meV_per_atom": 3, "magnetic_order": "ferromagnetic", "kind_of_order_is_decided_in_this_method": false}, "notes_on_the_results": {"notes": ["Two bands of one spin meet at the valence top, to within 5 meV.", "The remaining notes are on the crystal's structure and ground state.", "The magnetic order is undecided, since the lowest states are too close to rank with confidence.", "The gap depends on the order: in r²SCAN and on the same k-points, another state, with opposed spins and no net moment, has a gap that is 0.08 eV wider.", "Without a U, the gap in r²SCAN of a compound with moments on an open d shell can be several times too narrow."]}, "run_times": {"this_property": ["r²SCAN single point with band energies, 6 runs (11 atoms, 192 k-points, spin-polarised): from 16 s (bands at 72 k-points) to 42 s (bands at 320 k-points) on 16 vCPUs, summing to 2.5 min.", "BoltzTraP2, band interpolation and Boltzmann transport (11 atoms, 8 bands, 579 irreducible k-points): 7 s on 4 vCPUs (AMD EPYC).", "Together these used 40 vCPU-minutes."]}}